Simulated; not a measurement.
{"formula": "Ag2GaAlO4", "space_group": "P-3m1", "property": "point defect", "of": {"defect": "O vacancy", "site": ["O", "2d", "1/3", "2/3", 0.0827]}, "method": {"name": "HSE06 supercell at one k-point, with the atoms held where r²SCAN left them after a search in PBEsol, and corrected for its size", "program": "VASP 6.6.1, with our DFT code for the band gap and the permittivities, and pydefect 0.10.1 for the correction", "known_error": "Seven anion vacancies' levels were 0.5 eV from measured ones on average."}, "notes": ["The remaining notes are on the crystal's structure and ground state.", "r²SCAN puts Cu's and Ag's filled d levels too high, so such a compound's gap is typically 0.8 to 1.5 eV too narrow, and can close."], "caution": "Some of these results are doubtful; see the notes after them.", "values": {"host_band_gap_eV": 2.42, "stable_charges": [2, 1, 0], "further_charges_may_be_stable": true, "transition_levels": [{"charges": "+2/+1", "above_valence_band_eV": 1.0, "below_conduction_band_eV": 1.43}, {"charges": "+1/0", "above_valence_band_eV": 1.37, "below_conduction_band_eV": 1.05}]}, "structure": {"cell": {"a": 2.931, "c": 12.349}, "sites": [["Ag", "2d", "1/3", "2/3", 0.253], ["Ga", "1a", 0, 0, 0], ["Al", "1b", 0, 0, 0.5], ["O", "2d", "1/3", "2/3", 0.0827], ["O", "2d", "1/3", "2/3", 0.4238]], "relaxed_in": "r²SCAN", "starting_structure": "a calculated one from the Open Quantum Materials Database"}, "ground_state": {"method": "r²SCAN", "program": "our DFT code", "energy_above_hull_meV_per_atom": 8, "magnetic_order": "none"}, "notes_on_the_results": {"notes": ["Charges from +2 to 0 were calculated, in a supercell of 96 atoms whose images lie 10.2 Å apart. There, at one mean-value k-point, away from Γ, VASP relaxed eight defect structures with PBEsol, and then, with r²SCAN, the best at each charge that the defect held. A relaxation stops, often at its first step in the second functional, once it is predicted to gain under 4 meV more in the first or 8 meV in the second, and that gain is counted. One that runs out of steps may have up to 50 meV left. The size correction (after Kumagai and Oba) uses a static permittivity of 8.2 to 11.4 by axis. Of two sites it is on the one that is lowest at a charge of +2, by 0.27 eV in PBEsol. Its other charges were started only there, and on another site its levels may differ.", "VASP then ran HSE06 on three of the defect's structures and on the perfect cell, with the atoms held. Those are the states that were stable in r²SCAN or might become so, and the hybrid hasn't tested any other charge. The valence-band top is the perfect cell's highest level, moved by r²SCAN's step from its k-point to the true top, and the gap of 2.4 eV is HSE06's by our DFT code.", "As the Fermi level rises through the gap, the defect's charge goes from +2 to +1, then 0. (+2/+1) lies 1.00 eV above the valence-band top and 1.43 eV below the conduction-band bottom. (+1/0) lies 1.37 eV above the valence-band top and 1.05 eV below the conduction-band bottom. No negative state was found to be stable in the gap.", "Counting from the valence-band top, the study from r²SCAN's energies, in the same gap, has (+2/+1) at 1.03 eV; (+1/0) at 1.35 eV.", "At a charge of +2, its 3 nearest Ga (at first 1.98 Å away) move about 0.2 Å outwards, and its nearest Ag (at first 2.10 Å away) moves about 0.05 Å inwards. At a charge of +1, with one unpaired electron, its 3 nearest Ga (at first 1.98 Å away) move about 0.1 Å outwards, and its nearest Ag (at first 2.10 Å away) moves about 0.2 Å inwards. At a charge of 0, its 3 nearest Ga (at first 1.98 Å away) move by under 0.05 Å on average, and its nearest Ag (at first 2.10 Å away) moves about 0.6 Å inwards.", "No run was made at a negative charge, since the search stops where PBEsol shows no level of the defect's own for more electrons, so such a state isn't ruled out.", "HSE06 often makes so wide a gap too narrow, by a few tenths of an eV or, in the widest, by over 2 eV, so levels may lie further from one edge or both than is given, and one just inside the true gap may be missed."]}, "run_times": {"this_property": ["Our DFT code, r²SCAN single point (8 atoms, 128 k-points): 5 s on 4 vCPUs (AMD EPYC).", "Our DFT code, HSE06 single point with band energies (8 atoms, 225 k-points, bands at 3 k-points): 62 s on 16 vCPUs (AMD EPYC).", "Our DFT code, r²SCAN single point with band energies (8 atoms, 225 k-points, bands at 4 k-points): 7 s on 4 vCPUs (AMD EPYC).", "Our DFT code, r²SCAN DFPT Γ-point phonons, permittivity and Born charges with their ground state (8 atoms, 225 k-points, further k-points of its own for the field's response): 18 s on 16 vCPUs (AMD EPYC).", "pydefect, finite-size charge corrections, 9 runs: 2 to 3 s each on 4 vCPUs, summing to 20 s.", "Its runs, timed or not, include those on the perfect crystal, and the semilocal search for the defect's structures."]}}